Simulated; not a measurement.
{"property": "hyperfine couplings of a paramagnetic defect, as ESR and ENDOR would see them", "host": "orthorhombic Si₂N₂O", "formula": "Si2N2O", "defect": "P on a site of Si next to an interstitial H", "symbol": "P_Si–H_i", "charge": -1, "spin_S": "1/2", "method": "Every coupling is calculated by DFT, and not measured, in the plane-wave PAW program VASP 6.6.1 (a patched build), with the tensors as in Szász, Hornos, Marsman and Gali (Phys. Rev. B 88, 075202). Each is under its method's name: the screened hybrid HSE06; DD-PBE0, an unscreened hybrid with a share of 1/ε∞ = 0.311 of exact exchange (with ε∞ from r²SCAN in our DFT code); the meta-GGA r²SCAN; or the GGA PBEsol. With less exact exchange a trapped carrier tends to spread further. The cell has 160 sites, on r²SCAN's lattice from our DFT code, with the Γ point alone, a cutoff of 400 eV and the PAW files H, N, O, P_GW and Si_GW. The starting structure and the spin came from an earlier search over sites, shapes and spins, in r²SCAN and HSE06 in our DFT code. HSE06 relaxed it at that spin, aiming at forces under 0.05 eV/Å. Each method was then made self-consistent at that one structure and spin, from HSE06's orbitals. The contact term includes VASP's perturbative term for the core's polarisation at N and O, which VASP finds with a GGA's potential in every method. It leaves out the frozen core's polarisation at P and Si. The calculation is scalar-relativistic, with no spin–orbit coupling, and so has no g shift and no orbital term. It has no vibrations either. Nuclear spins, moments and abundances are from EasySpin's table, after Stone (IAEA INDC(NDS)-0658 and 0650).", "lab_check": "For nuclei other than transition-metal guests' own, the method passed its check against 73 measured couplings of 45 centres: HSE06's median error in a coupling's size was 7%, with 65 within 30%. DD-PBE0's was 7%, r²SCAN's 10% and PBEsol's 19%. HSE06's median error in 16 measured quadrupole couplings' sizes was 8%, and 58 of 71 centres had the point group of their source's model. Signs weren't checked, and many of the measured values were read from abstracts or from others' tables. Another 8 measured centres have no finished calculation.", "known_error": "In tests in HSE06 on a few centres, the largest coupling of the atom with the most spin changed by up to 7% in a cell twice as large (5 centres, in SiC, AlN, Si₃N₄ and HfO₂), by up to 3% with a higher cutoff and finer grids (9 centres), and by under 1% when relaxed further (10). In the first two of those tests, weaker couplings changed by up to 11% and 6%. All of those were at the Γ point. For five more centres in smaller cells of InGaZnO₄, In₂O₃ and ZnO, three of them at a mean-value point, the higher cutoff and finer grids changed none by over 4%. In narrower gaps the spin reaches further, and the errors are larger: for Se⁺ in Si, in PBEsol, 512 sites on a mesh changed the nearest Si's coupling by about 20%, and a weaker one by over a factor of two. Each PAW file was tested on a few small radicals or free ions, against all-electron X2C in PySCF in the same functional, with the coupling's operator by our own code. Each isotope below has VASP's error in a for the worst test with s-like spin, and for the worst with pure p or d spin, whose a comes from polarisation alone, where there was such a test. Those errors are percentages of the all-electron HSE06 value, and a positive one lies on the side away from zero. With p or d spin, much of r²SCAN's and PBEsol's difference from HSE06 in a is this error in the core's treatment, so b and the atoms' spins compare the functionals more fairly. The field gradients weren't tested in that way. Quadrupole couplings of B, Zn, Ga, Ge and In may be somewhat off. Searching 61 defects again, with three times the random moves, found a lower state at 7 of their 183 stable charges (4%).", "definitions": "Couplings are for H = S·A·I, with the state's whole spin S, and include the sign of the isotope's magnetic moment. The isotropic part a is the contact term. The axial part b is half of the dipolar principal value of largest size, so an axial tensor has a + 2b along its axis and a − b across it. At g = 2, 28.0 MHz splits a line by 1 mT. Vzz is the electric field gradient's principal value of largest size, and η is |Vxx − Vyy|/|Vzz|. In the methods other than HSE06, b and Vzz are from the principal values whose axes lie nearest to HSE06's. An atom's spin is the net spin, in electrons, of all the space that is nearer to it than to any other atom, so a vacancy's is shared among its neighbours. The parts by angular momentum are those within its PAW sphere, which misses much of a diffuse orbital and can take in some of a neighbour's. Places are in Å from the defect's middle. They and the axes are in the Cartesian frame of the primitive cell below. A small v is a vacancy.", "notes": ["In the search this charge was never the lowest, at any Fermi level in the gap, so it would be seen only out of equilibrium, as after light or irradiation."], "structure_in_HSE06": {"in_words": "One P lies between the sites, with 1 O at 1.63 Å and 1 N at 1.76 Å. One H lies between the sites, with 1 N at 1.03 Å. A 4-fold site of Si is empty, 1.72 Å from the P and 1.04 Å from the H. Those two atoms are 2.75 Å apart.", "atoms_as_element_x_y_z_spin": ["P -0.89 -0.86 -0.83 0.68", "H 0.79 0.71 0.67 0.00", "N 0.59 1.68 0.96 0.00", "O -1.57 0.10 0.31 0.06", "N 0.30 0.16 -1.62 0.06", "N 1.22 -1.11 0.92 0.06", "Si 0.11 1.77 2.57 0.00", "Si 1.42 2.89 0.16 0.00"]}, "spin_on_all_atoms_by_element": {"HSE06": {"H": 0.0, "N": 0.2, "O": 0.08, "P": 0.68, "Si": 0.04}, "DD-PBE0": {"H": 0.0, "N": 0.2, "O": 0.08, "P": 0.68, "Si": 0.04}, "r²SCAN": {"H": 0.0, "N": 0.21, "O": 0.08, "P": 0.67, "Si": 0.04}, "PBEsol": {"H": 0.0, "N": 0.22, "O": 0.09, "P": 0.63, "Si": 0.05}}, "isotopes": {"³¹P": {"I": "1/2", "γ/2π_MHz/T": 17.251, "natural_abundance_percent": 100.0, "tests_on_radicals": {"with s-like spin": {"all_electron_a_in_HSE06_MHz": 1159, "VASP's_error_percent": {"HSE06": 2, "r²SCAN": -4, "PBEsol": 3}}, "with pure p spin": {"all_electron_a_in_HSE06_MHz": 131, "VASP's_error_percent": {"HSE06": 14, "r²SCAN": -21, "PBEsol": 31}}, "VASP's_error_in_b_in_HSE06_percent": -1}}, "¹H": {"I": "1/2", "γ/2π_MHz/T": 42.577, "natural_abundance_percent": 99.9885, "tests_on_radicals": {"with s-like spin": {"all_electron_a_in_HSE06_MHz": 1440, "VASP's_error_percent": {"HSE06": 0, "r²SCAN": 1, "PBEsol": 0}}}}, "¹⁷O": {"I": "5/2", "γ/2π_MHz/T": -5.774, "Q_barn": -0.0256, "natural_abundance_percent": 0.038, "tests_on_radicals": {"with s-like spin": {"all_electron_a_in_HSE06_MHz": -275, "VASP's_error_percent": {"HSE06": 3, "r²SCAN": 15, "PBEsol": 6}}, "with pure p spin": {"all_electron_a_in_HSE06_MHz": -58.8, "VASP's_error_percent": {"HSE06": 5, "r²SCAN": 69, "PBEsol": 19}}, "VASP's_error_in_b_in_HSE06_percent": 2}}, "¹⁴N": {"I": "1", "γ/2π_MHz/T": 3.078, "Q_barn": 0.02044, "natural_abundance_percent": 99.632, "tests_on_radicals": {"with s-like spin": {"all_electron_a_in_HSE06_MHz": 127, "VASP's_error_percent": {"HSE06": 2, "r²SCAN": 13, "PBEsol": 5}}, "with pure p spin": {"all_electron_a_in_HSE06_MHz": 26.2, "VASP's_error_percent": {"HSE06": 6, "r²SCAN": 67, "PBEsol": 22}}, "VASP's_error_in_b_in_HSE06_percent": 3}}, "²⁹Si": {"I": "1/2", "γ/2π_MHz/T": -8.465, "natural_abundance_percent": 4.6832, "tests_on_radicals": {"with s-like spin": {"all_electron_a_in_HSE06_MHz": -416, "VASP's_error_percent": {"HSE06": 1, "r²SCAN": -5, "PBEsol": 2}}, "with pure p spin": {"all_electron_a_in_HSE06_MHz": -145, "VASP's_error_percent": {"HSE06": 3, "r²SCAN": -15, "PBEsol": 8}}, "VASP's_error_in_b_in_HSE06_percent": -1}}}, "about_the_shells": "No symmetry was imposed on the runs. The approximate point group has those of the crystal's operations that keep the nearby atoms within 0.07 Å (0.2 Å in a flexible network, if its bonds match), and the main spins and their couplings within 15%, in HSE06 or on a mesh if one was run. Spins and tensors are averaged over it, since the supercell and its k-point often have less symmetry than the defect. Where they split like nuclei by more than that, the group found is too low. A shell is the nuclei of one element that lie about as far from the defect's middle and whose principal values match within about 5% of the largest, by symmetry or by chance. Its values are their mean, and its place, neighbours and axis are those of one of them. Only the defect's own atoms, those with the most spin and the most strongly coupled are given, and none that lies nearly as close to the defect's image in the next cell. The values are for one frozen structure, whose spin can be gathered on fewer atoms than ESR finds. A real centre that hops or tunnels between like distortions shows their average, and one on another of the host's sites may differ.", "approximate_point_group": "C1", "shells": [{"nucleus": "³¹P", "count": 1, "role": "the defect's own and the one with the most spin in HSE06", "place_Å": "-0.89 -0.86 -0.83", "neighbours": "1 O at 1.63 Å and 1 N at 1.76 Å", "spin_on_each_atom": {"HSE06": 0.676, "DD-PBE0": 0.683, "r²SCAN": 0.668, "PBEsol": 0.634}, "spin_in_its_sphere_in_HSE06": {"s": 0.019, "p": 0.409, "d": 0.009}, "isotropic_a_MHz": {"HSE06": 247, "DD-PBE0": 268, "r²SCAN": 401, "PBEsol": 185}, "axial_b_MHz": {"HSE06": 309, "DD-PBE0": 313, "r²SCAN": 307, "PBEsol": 285}, "principal_values_in_HSE06_MHz": [865, -79.1, -43.6], "axis_of_b_in_HSE06": "0.69 -0.34 0.64"}, {"nucleus": "¹H", "count": 1, "role": "the defect's own", "place_Å": "0.79 0.71 0.67", "from_the_nearest_atom_with_the_most_spin_Å": 2.75, "neighbours": "1 N at 1.03 Å", "spin_on_each_atom": {"HSE06": 0.002, "DD-PBE0": 0.002, "r²SCAN": 0.002, "PBEsol": 0.003}, "isotropic_a_MHz": {"HSE06": -0.22, "DD-PBE0": -0.2, "r²SCAN": -0.04, "PBEsol": -0.2}, "axial_b_MHz": {"HSE06": 2.43, "DD-PBE0": 2.45, "r²SCAN": 2.41, "PBEsol": 2.28}, "principal_values_in_HSE06_MHz": [4.64, -3.24, -2.05], "axis_of_b_in_HSE06": "0.50 0.73 0.48"}, {"nucleus": "¹⁷O", "count": 1, "place_Å": "-1.57 0.10 0.31", "from_the_nearest_atom_with_the_most_spin_Å": 1.63, "neighbours": "1 P at 1.63 Å and 1 Si at 1.64 Å", "spin_on_each_atom": {"HSE06": 0.059, "DD-PBE0": 0.059, "r²SCAN": 0.06, "PBEsol": 0.06}, "spin_in_its_sphere_in_HSE06": {"s": 0.001, "p": 0.036}, "isotropic_a_MHz": {"HSE06": -7.28, "DD-PBE0": -7.98, "r²SCAN": -13.7, "PBEsol": -3.11}, "core's_part_of_a_in_HSE06_MHz": 6.83, "axial_b_MHz": {"HSE06": -9.51, "DD-PBE0": -9.53, "r²SCAN": -9.21, "PBEsol": -9.25}, "principal_values_in_HSE06_MHz": [-26.3, 3.44, 1.04], "axis_of_b_in_HSE06": "0.50 -0.24 0.83", "quadrupole_coupling_eQVzz/h_MHz": {"HSE06": -5.27, "DD-PBE0": -5.32, "r²SCAN": -5.13, "PBEsol": -4.93}, "η_in_HSE06": 0.63}, {"nucleus": "¹⁴N", "count": 1, "place_Å": "1.22 -1.11 0.92", "from_the_nearest_atom_with_the_most_spin_Å": 2.76, "neighbours": "2 Si at 1.64 to 1.65 Å", "spin_on_each_atom": {"HSE06": 0.065, "DD-PBE0": 0.064, "r²SCAN": 0.067, "PBEsol": 0.071}, "spin_in_its_sphere_in_HSE06": {"s": 0.007, "p": 0.037}, "isotropic_a_MHz": {"HSE06": 18.7, "DD-PBE0": 19.0, "r²SCAN": 20.9, "PBEsol": 16.9}, "core's_part_of_a_in_HSE06_MHz": -2.52, "axial_b_MHz": {"HSE06": 2.93, "DD-PBE0": 2.88, "r²SCAN": 3.12, "PBEsol": 3.1}, "principal_values_in_HSE06_MHz": [24.5, 15.8, 15.7], "axis_of_b_in_HSE06": "0.93 0.02 0.36", "quadrupole_coupling_eQVzz/h_MHz": {"HSE06": 1.11, "DD-PBE0": 1.13, "r²SCAN": 1.02, "PBEsol": 0.97}, "η_in_HSE06": 0.77}, {"nucleus": "²⁹Si", "count": 1, "place_Å": "-3.20 0.22 0.16", "from_the_nearest_atom_with_the_most_spin_Å": 2.73, "neighbours": "1 O at 1.64 Å and 3 N at 1.70 to 1.72 Å", "spin_on_each_atom": {"HSE06": 0.008, "DD-PBE0": 0.008, "r²SCAN": 0.008, "PBEsol": 0.011}, "spin_in_its_sphere_in_HSE06": {"s": 0.002, "p": 0.003, "d": 0.001}, "isotropic_a_MHz": {"HSE06": -20.5, "DD-PBE0": -20.1, "r²SCAN": -20.8, "PBEsol": -21.7}, "axial_b_MHz": {"HSE06": -1.76, "DD-PBE0": -1.72, "r²SCAN": -1.8, "PBEsol": -1.93}, "principal_values_in_HSE06_MHz": [-24.0, -18.9, -18.5], "axis_of_b_in_HSE06": "0.93 0.26 -0.25"}, {"nucleus": "²⁹Si", "count": 1, "place_Å": "0.05 1.75 -2.25", "from_the_nearest_atom_with_the_most_spin_Å": 3.11, "neighbours": "1 O at 1.62 Å and 3 N at 1.73 to 1.74 Å", "spin_on_each_atom": {"HSE06": 0.007, "DD-PBE0": 0.006, "r²SCAN": 0.007, "PBEsol": 0.008}, "spin_in_its_sphere_in_HSE06": {"s": 0.002, "p": 0.003, "d": 0.002}, "isotropic_a_MHz": {"HSE06": -18.3, "DD-PBE0": -17.9, "r²SCAN": -19.2, "PBEsol": -20.6}, "axial_b_MHz": {"HSE06": -1.61, "DD-PBE0": -1.61, "r²SCAN": -1.65, "PBEsol": -1.63}, "principal_values_in_HSE06_MHz": [-21.5, -16.9, -16.5], "axis_of_b_in_HSE06": "0.23 0.97 -0.04"}, {"nucleus": "²⁹Si", "count": 1, "place_Å": "1.42 -0.98 -2.30", "from_the_nearest_atom_with_the_most_spin_Å": 2.74, "neighbours": "1 O at 1.62 Å and 3 N at 1.72 to 1.73 Å", "spin_on_each_atom": {"HSE06": 0.006, "DD-PBE0": 0.005, "r²SCAN": 0.006, "PBEsol": 0.007}, "spin_in_its_sphere_in_HSE06": {"s": 0.001, "p": 0.001, "d": 0.001}, "isotropic_a_MHz": {"HSE06": -9.47, "DD-PBE0": -8.96, "r²SCAN": -9.86, "PBEsol": -12.0}, "axial_b_MHz": {"HSE06": -0.89, "DD-PBE0": -0.88, "r²SCAN": -0.89, "PBEsol": -0.96}, "principal_values_in_HSE06_MHz": [-11.2, -8.97, -8.21], "axis_of_b_in_HSE06": "-0.33 0.44 0.84"}, {"nucleus": "²⁹Si", "count": 1, "place_Å": "1.43 -0.97 2.55", "from_the_nearest_atom_with_the_most_spin_Å": 4.1, "neighbours": "3 N at 1.64 to 1.75 Å and 1 O at 1.65 Å", "spin_on_each_atom": {"HSE06": 0.008, "DD-PBE0": 0.008, "r²SCAN": 0.009, "PBEsol": 0.01}, "spin_in_its_sphere_in_HSE06": {"s": 0.001, "p": 0.003, "d": 0.002}, "isotropic_a_MHz": {"HSE06": -8.22, "DD-PBE0": -7.89, "r²SCAN": -9.04, "PBEsol": -9.51}, "axial_b_MHz": {"HSE06": -1.15, "DD-PBE0": -1.12, "r²SCAN": -1.26, "PBEsol": -1.25}, "principal_values_in_HSE06_MHz": [-10.5, -7.27, -6.88], "axis_of_b_in_HSE06": "-0.58 0.16 0.80"}], "agreement_between_methods": {"about": "Each is against HSE06. The overlap is 1 − Σ|s − s′|/Σ(|s| + |s′|) over all atoms, and is 1 where their spins are the same. The counts and the mean are over the shells above that have a principal value of 5 MHz or more in HSE06, and the mean is of the changes' sizes, in the principal value whose axis lies nearest to that of HSE06's largest.", "DD-PBE0": {"overlap_of_the_atoms'_spins": 0.99, "shells_with_the_same_sign_of_a": "7 of 7", "same_strongest_shell": true, "mean_change_in_the_largest_principal_value_percent": 3}, "r²SCAN": {"overlap_of_the_atoms'_spins": 0.99, "shells_with_the_same_sign_of_a": "7 of 7", "same_strongest_shell": true, "mean_change_in_the_largest_principal_value_percent": 10}, "PBEsol": {"overlap_of_the_atoms'_spins": 0.96, "shells_with_the_same_sign_of_a": "7 of 7", "same_strongest_shell": true, "mean_change_in_the_largest_principal_value_percent": 13}}, "host_crystal": {"space_group": "Cmc2_1", "primitive_cell_Å": ["0.0000 0.0000 4.8559", "4.4423 2.7505 0.0000", "-4.4423 2.7505 0.0000"], "supercell_matrix": [[-2, 2, 1], [-2, -2, -1], [0, -2, 1]], "nearest_image_Å": 13.5}, "run_times": ["a rough start in PBEsol or PBEsol+U, an HSE06 relaxation, and the couplings in HSE06 and then in the three other methods, in VASP (161 atoms): 5,551 s on 16 vCPUs (Intel Xeon)."]}